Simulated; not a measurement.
{"material": "amorphous ZrO₂ on monolayer WSe₂", "family": "amorphous insulators on monolayer channels", "design": {"channel": "WSe2", "host": "Zr", "guest": null, "share": 0.2, "nitrogen": 0}, "what": "one periodic stack of amorphous ZrO₂ and monolayer WSe₂, with two interfaces", "formula": "W12Zr39H8O82Se24", "method": "A stack is periodic, with one perfect trigonal prismatic sheet of 12 formula units between the two faces of a film of the insulator. The film was melted and quenched alone by the learned potential PET-MAD, with every mass set to 25 u, and four hydrogens on each face, which extra anions balance (two H₂O in an oxide). Restraints kept it within 21 Å, the anions apart, and each hydrogen on an anion near its face. That potential, with D3's dispersion, laid the sheet on the film and set the stack's height. Then r²SCAN+rVV10 relaxed its atoms for up to about eight steps at Γ, and r²SCAN at one other k-point lined up the sheet and the film's middle by the potentials at their atoms. The insulator's edges are medians over 6 cells of the glass alone, which PET-MAD quenched and r²SCAN relaxed. They are from PBE0 with 1/ε∞ of exact exchange, in one snapshot of PET-MAD's zero-point and 300 K vibrations. The sheet is cut from the 2H crystal, as r²SCAN+rVV10 relaxes that. Its edges are the free sheet's in HSE06, each moved as spin–orbit coupling moves r²SCAN's. The code is our DFT code, but for the crystal, the spin–orbit shifts and the glass's ε∞, which are VASP's.", "check_against_measurements": {"summary": "This method failed its check, against 20 barriers for holes by photoemission on MoS₂ and WS₂ of one or more layers. A change of insulator was 1.31 eV off (root mean square), where 0.5 was allowed and predicting no change gives 1.28. The values were 1.0 eV off, and the worst, one each of TiO₂ and ZnO, 2.5 eV. Three changes of channel on silica were 0.95 eV off, against 0.57. Six conduction edges by internal photoemission were from 0.4 eV too low to 1.4 eV too high. These figures are from before hydrogen was tethered to the anions in the melt. The channel's gap, which the barrier for electrons subtracts, is unchecked, as are the density, the permittivity and the bonds.", "properties": {}}, "caveats": ["The barriers rest on the dipoles of the film's faces, which the potential and the assumed amount of hydrogen set, and the standard errors leave that out. The potential feels no long-range field, and nothing keeps a film unpolarised. So a stack's barriers are for the film's middle, between faces whose own can differ by 2 eV. An insulator that is grown on a sheet may meet it quite differently, and its screening of the sheet's gap isn't included.", "A stack has a gap if r²SCAN gives it over 0.3 eV at its one k-point. The others are averaged in, and the mean is unsound if they are the majority.", "By our own rule, a cell is partly crystallised if its cations' strongest Bragg peak is over half a perfect crystal's. Glassy ones have 0.15 to 0.4 of it, and some lie between.", "The hybrid's gaps of these glasses can miss those of real films by about 2 eV either way. Silica's is 9.9 eV against a measured 8.9 (Afanas'ev and Stesmans, 2000).", "The quick quench leaves defects in some films, such as molecules of water, or silicon with under four anions."], "this_stack": {"electron_barrier_ev": 1.331, "hole_barrier_ev": 2.354, "r2scan_gap_at_one_k_point_ev": 2.228}, "mean_of_all_stacks": {"electron_barrier_ev": 1.111, "hole_barrier_ev": 2.574, "percent_with_a_gap": 100.0}, "partly_crystallised": false, "strongest_bragg_peak_of_the_cations": 0.348, "closest_pair_across_without_hydrogen": {"atoms": "Se–O", "angstrom": 3.04}, "hydrogens_on_no_anion": 0, "quench_ps": 14.1, "structure_from_learned_potential": {"lattice_angstrom": [[11.424, 0.0, 0.0], [-5.712, 9.894, 0.0], [0.0, 0.0, 23.114]], "sites_fractional": [["W", 0.1665, 0.6586, 0.0592], ["Se", 0.8346, 0.3236, 0.9868], ["Se", 0.8327, 0.323, 0.1302], ["W", 0.3329, 0.9891, 0.0584], ["Se", 0.9999, 0.6566, 0.9866], ["Se", 0.9994, 0.6575, 0.1309], ["W", 0.1676, 0.1551, 0.0582], ["Se", 0.8331, 0.822, 0.9863], ["Se", 0.8333, 0.8231, 0.1305], ["W", 0.3334, 0.4905, 0.0586], ["Se", 0.0008, 0.157, 0.9866], ["Se", 0.9999, 0.1533, 0.1289], ["W", 0.5002, 0.8236, 0.0584], ["Se", 0.1659, 0.492, 0.9881], ["Se", 0.1675, 0.4914, 0.1302], ["W", 0.5011, 0.3219, 0.0585], ["Se", 0.1667, 0.9889, 0.9859], ["Se", 0.1672, 0.9898, 0.1305], ["W", 0.6673, 0.657, 0.0586], ["Se", 0.3351, 0.3231, 0.9877], ["Se", 0.334, 0.323, 0.13], ["W", 0.8325, 0.988, 0.0578], ["Se", 0.4999, 0.6559, 0.9865], ["Se", 0.4999, 0.6567, 0.13], ["W", 0.667, 0.1556, 0.0582], ["Se", 0.3332, 0.8228, 0.9863], ["Se", 0.3342, 0.8243, 0.1308], ["W", 0.8339, 0.4904, 0.0587], ["Se", 0.5001, 0.1541, 0.9862], ["Se", 0.5004, 0.1555, 0.1305], ["W", 0.9999, 0.8233, 0.0585], ["Se", 0.6672, 0.4897, 0.9875], ["Se", 0.6664, 0.4896, 0.1306], ["W", 0.0003, 0.3236, 0.0587], ["Se", 0.6667, 0.9889, 0.9861], ["Se", 0.6671, 0.9896, 0.1302], ["O", 0.523, 0.1391, 0.4982], ["Zr", 0.5294, 0.0713, 0.4156], ["O", 0.8809, 0.5902, 0.7917], ["O", 0.6596, 0.2851, 0.4184], ["Zr", 0.8481, 0.8687, 0.5594], ["O", 0.5768, 0.6727, 0.7704], ["Zr", 0.0889, 0.8954, 0.6846], ["O", 0.7044, 0.0293, 0.4592], ["O", 0.4274, 0.8965, 0.5755], ["O", 0.9432, 0.2299, 0.6915], ["Zr", 0.1409, 0.3727, 0.8062], ["O", 0.3805, 0.4653, 0.5449], ["Zr", 0.7921, 0.0334, 0.3704], ["O", 0.8356, 0.465, 0.5795], ["O", 0.0962, 0.7455, 0.4214], ["O", 0.9608, 0.1708, 0.4281], ["O", 0.4547, 0.8546, 0.4212], ["O", 0.6035, 0.1781, 0.7678], ["O", 0.725, 0.1909, 0.5666], ["Zr", 0.8604, 0.1562, 0.5156], ["O", 0.5034, 0.511, 0.6426], ["O", 0.1845, 0.8404, 0.6081], ["O", 0.1124, 0.8716, 0.3094], ["Zr", 0.6085, 0.6248, 0.3493], ["O", 0.1571, 0.3606, 0.4884], ["O", 0.1661, 0.1371, 0.3723], ["O", 0.8025, 0.5237, 0.462], ["O", 0.4474, 0.146, 0.6053], ["O", 0.0239, 0.3112, 0.2408], ["O", 0.2041, 0.3022, 0.617], ["Zr", 0.018, 0.6487, 0.5837], ["O", 0.8394, 0.8602, 0.8422], ["O", 0.0807, 0.3508, 0.343], ["Zr", 0.2642, 0.7297, 0.4606], ["Zr", 0.0953, 0.2069, 0.3008], ["O", 0.3963, 0.2755, 0.6807], ["O", 0.3584, 0.0959, 0.8298], ["Zr", 0.31, 0.7737, 0.6594], ["O", 0.339, 0.3041, 0.4415], ["O", 0.8169, 0.4218, 0.2869], ["O", 0.8031, 0.6562, 0.3694], ["O", 0.1379, 0.6038, 0.529], ["O", 0.7329, 0.1216, 0.8496], ["O", 0.1339, 0.1129, 0.8318], ["Zr", 0.6163, 0.9797, 0.6141], ["Zr", 0.3828, 0.2907, 0.3525], ["O", 0.8474, 0.3697, 0.7409], ["Zr", 0.1395, 0.1542, 0.466], ["O", 0.2303, 0.4107, 0.8808], ["O", 0.6686, 0.3423, 0.6658], ["Zr", 0.6985, 0.3369, 0.5085], ["O", 0.9382, 0.8405, 0.7447], ["O", 0.6937, 0.1366, 0.6743], ["O", 0.9639, 0.2007, 0.8039], ["Zr", 0.0381, 0.3887, 0.4244], ["O", 0.5624, 0.8014, 0.6545], ["Zr", 0.765, 0.4527, 0.3692], ["O", 0.6645, 0.0906, 0.3517], ["O", 0.3994, 0.4837, 0.361], ["O", 0.806, 0.8302, 0.4744], ["Zr", 0.9087, 0.7275, 0.4489], ["O", 0.5838, 0.4248, 0.3397], ["Zr", 0.0197, 0.1453, 0.6379], ["Zr", 0.7735, 0.6969, 0.7924], ["O", 0.229, 0.5632, 0.4174], ["O", 0.6762, 0.8331, 0.3744], ["O", 0.0909, 0.0913, 0.7175], ["O", 0.9859, 0.2989, 0.584], ["O", 0.7606, 0.9741, 0.7488], ["O", 0.1261, 0.638, 0.2653], ["O", 0.6644, 0.5397, 0.8475], ["Zr", 0.3904, 0.3053, 0.5926], ["Zr", 0.9413, 0.0073, 0.787], ["O", 0.5653, 0.6212, 0.4414], ["O", 0.3896, 0.1031, 0.3698], ["O", 0.587, 0.3991, 0.5593], ["O", 0.2797, 0.3646, 0.7582], ["O", 0.6546, 0.3012, 0.8649], ["O", 0.3496, 0.6899, 0.7279], ["O", 0.8203, 0.0298, 0.6019], ["Zr", 0.9991, 0.4561, 0.2914], ["O", 0.8826, 0.3302, 0.4813], ["O", 0.6831, 0.5455, 0.7233], ["O", 0.9173, 0.6675, 0.6557], ["O", 0.2843, 0.2609, 0.2782], ["O", 0.6114, 0.6676, 0.2683], ["Zr", 0.5264, 0.0956, 0.8474], ["Zr", 0.502, 0.1557, 0.6874], ["O", 0.9138, 0.0494, 0.3049], ["Zr", 0.7139, 0.5292, 0.6326], ["Zr", 0.5967, 0.8128, 0.4596], ["O", 0.4692, 0.9501, 0.687], ["O", 0.2642, 0.1427, 0.5359], ["O", 0.1076, 0.5196, 0.7926], ["Zr", 0.0132, 0.5745, 0.7378], ["O", 0.6393, 0.8489, 0.5469], ["O", 0.4907, 0.3357, 0.7766], ["O", 0.1561, 0.7629, 0.7149], ["Zr", 0.5329, 0.8228, 0.7505], ["Zr", 0.1902, 0.9496, 0.387], ["O", 0.3161, 0.6156, 0.6156], ["O", 0.04, 0.5184, 0.6511], ["O", 0.4068, 0.6769, 0.5012], ["Zr", 0.6932, 0.3935, 0.7909], ["Zr", 0.2901, 0.1748, 0.7666], ["O", 0.5034, 0.9213, 0.814], ["Zr", 0.3641, 0.4948, 0.4494], ["Zr", 0.5071, 0.6602, 0.5855], ["Zr", 0.8478, 0.3213, 0.6396], ["O", 0.7083, 0.6892, 0.5922], ["Zr", 0.4769, 0.4815, 0.7283], ["Zr", 0.1838, 0.4488, 0.5713], ["O", 0.948, 0.7503, 0.5369], ["O", 0.0042, 0.9532, 0.6221], ["O", 0.3064, 0.9367, 0.4607], ["Zr", 0.3463, 0.0127, 0.5435], ["Zr", 0.7874, 0.1642, 0.7582], ["O", 0.9625, 0.4822, 0.3766], ["O", 0.0658, 0.9529, 0.4465], ["O", 0.287, 0.0324, 0.7134], ["O", 0.9971, 0.0898, 0.5311], ["H", 0.9752, 0.27, 0.2057], ["H", 0.5783, 0.678, 0.2317], ["H", 0.1356, 0.7251, 0.275], ["H", 0.0168, 0.8207, 0.3018], ["H", 0.278, 0.3726, 0.9002], ["H", 0.6584, 0.5034, 0.8858], ["H", 0.7997, 0.1931, 0.8733], ["H", 0.1611, 0.0805, 0.8648]]}, "structure_after_r2scan": {"lattice_angstrom": [[11.424, 0.0, 0.0], [-5.712, 9.894, 0.0], [0.0, 0.0, 23.114]], "sites_fractional": [["W", 0.1372, 0.6095, 0.0526], ["Se", 0.8069, 0.2773, 0.982], ["Se", 0.8036, 0.2753, 0.1254], ["W", 0.3036, 0.9407, 0.0521], ["Se", 0.9696, 0.6084, 0.9803], ["Se", 0.9711, 0.6091, 0.1255], ["W", 0.1384, 0.1081, 0.0526], ["Se", 0.8037, 0.7745, 0.9808], ["Se", 0.8049, 0.7754, 0.1258], ["W", 0.3047, 0.4427, 0.0523], ["Se", 0.9706, 0.1085, 0.9809], ["Se", 0.9719, 0.1069, 0.1251], ["W", 0.471, 0.7759, 0.0527], ["Se", 0.1363, 0.4419, 0.9809], ["Se", 0.1406, 0.4452, 0.1247], ["W", 0.4714, 0.2755, 0.0526], ["Se", 0.1364, 0.941, 0.98], ["Se", 0.1386, 0.9418, 0.125], ["W", 0.6378, 0.6091, 0.0538], ["Se", 0.3044, 0.2753, 0.9805], ["Se", 0.3049, 0.2759, 0.1248], ["W", 0.804, 0.9409, 0.053], ["Se", 0.4726, 0.61, 0.9807], ["Se", 0.4699, 0.6087, 0.1253], ["W", 0.6387, 0.1078, 0.0527], ["Se", 0.3042, 0.7743, 0.9798], ["Se", 0.3041, 0.7757, 0.125], ["W", 0.8041, 0.4429, 0.0534], ["Se", 0.4719, 0.1075, 0.9802], ["Se", 0.4707, 0.1078, 0.1243], ["W", 0.9705, 0.7752, 0.0529], ["Se", 0.6376, 0.4431, 0.9816], ["Se", 0.6366, 0.4413, 0.126], ["W", 0.9723, 0.2759, 0.0538], ["Se", 0.6385, 0.9414, 0.9802], ["Se", 0.6377, 0.9415, 0.1253], ["O", 0.53, 0.1504, 0.5008], ["Zr", 0.5379, 0.0826, 0.4181], ["O", 0.8887, 0.6061, 0.7936], ["O", 0.6668, 0.2959, 0.4207], ["Zr", 0.8567, 0.8797, 0.5612], ["O", 0.594, 0.6955, 0.7746], ["Zr", 0.0989, 0.9076, 0.6862], ["O", 0.7113, 0.0393, 0.462], ["O", 0.4368, 0.9102, 0.5771], ["O", 0.9471, 0.2409, 0.6928], ["Zr", 0.1572, 0.3847, 0.8105], ["O", 0.3887, 0.4755, 0.5465], ["Zr", 0.8003, 0.0431, 0.3735], ["O", 0.8443, 0.4775, 0.5799], ["O", 0.1027, 0.7544, 0.4234], ["O", 0.9683, 0.1813, 0.4307], ["O", 0.4609, 0.8651, 0.4236], ["O", 0.6007, 0.2024, 0.769], ["O", 0.7333, 0.2016, 0.5686], ["Zr", 0.8695, 0.1689, 0.5172], ["O", 0.5099, 0.5223, 0.6449], ["O", 0.1927, 0.8513, 0.61], ["O", 0.1174, 0.8795, 0.3117], ["Zr", 0.6174, 0.6357, 0.3512], ["O", 0.166, 0.3718, 0.4893], ["O", 0.1747, 0.1468, 0.3737], ["O", 0.8097, 0.5346, 0.463], ["O", 0.4467, 0.1588, 0.6073], ["O", 0.0154, 0.3021, 0.2407], ["O", 0.2139, 0.3123, 0.6194], ["Zr", 0.0243, 0.6592, 0.5856], ["O", 0.8607, 0.8843, 0.8442], ["O", 0.0866, 0.356, 0.343], ["Zr", 0.27, 0.7391, 0.4621], ["Zr", 0.1008, 0.2117, 0.3006], ["O", 0.4241, 0.2971, 0.6883], ["O", 0.3563, 0.113, 0.8294], ["Zr", 0.3164, 0.7813, 0.662], ["O", 0.3469, 0.3153, 0.4424], ["O", 0.8181, 0.4227, 0.2886], ["O", 0.8125, 0.6667, 0.3704], ["O", 0.1466, 0.6153, 0.5314], ["O", 0.7315, 0.1396, 0.8505], ["O", 0.1525, 0.1644, 0.8311], ["Zr", 0.6253, 0.9894, 0.6155], ["Zr", 0.3903, 0.3008, 0.3536], ["O", 0.8498, 0.3833, 0.7446], ["Zr", 0.1483, 0.1645, 0.4681], ["O", 0.2954, 0.4496, 0.8722], ["O", 0.6803, 0.3518, 0.6637], ["Zr", 0.7067, 0.3498, 0.5104], ["O", 0.9486, 0.86, 0.7455], ["O", 0.6988, 0.1454, 0.6773], ["O", 0.9685, 0.2204, 0.8057], ["Zr", 0.0451, 0.3979, 0.4246], ["O", 0.5734, 0.8125, 0.6564], ["Zr", 0.7725, 0.4621, 0.3705], ["O", 0.6742, 0.1022, 0.3547], ["O", 0.4074, 0.4953, 0.3623], ["O", 0.8145, 0.8424, 0.476], ["Zr", 0.9164, 0.7389, 0.4502], ["O", 0.5916, 0.4361, 0.3417], ["Zr", 0.0268, 0.1576, 0.64], ["Zr", 0.7894, 0.7203, 0.7939], ["O", 0.2349, 0.5728, 0.4187], ["O", 0.6798, 0.8428, 0.3765], ["O", 0.1018, 0.1077, 0.7189], ["O", 0.9959, 0.3103, 0.5854], ["O", 0.7708, 0.992, 0.7526], ["O", 0.1259, 0.6359, 0.2634], ["O", 0.6946, 0.5681, 0.8542], ["Zr", 0.4002, 0.3187, 0.5966], ["Zr", 0.9546, 0.0313, 0.7888], ["O", 0.5744, 0.6316, 0.4429], ["O", 0.398, 0.1131, 0.3716], ["O", 0.5935, 0.41, 0.5615], ["O", 0.2781, 0.3825, 0.7501], ["O", 0.6461, 0.3091, 0.8691], ["O", 0.3634, 0.6988, 0.7295], ["O", 0.8282, 0.0398, 0.6038], ["Zr", 0.9993, 0.4543, 0.2901], ["O", 0.8917, 0.3422, 0.4825], ["O", 0.6871, 0.5559, 0.7262], ["O", 0.9237, 0.6808, 0.6571], ["O", 0.2912, 0.269, 0.2796], ["O", 0.6241, 0.6827, 0.2703], ["Zr", 0.5214, 0.1089, 0.8483], ["Zr", 0.5137, 0.1637, 0.687], ["O", 0.9212, 0.0527, 0.3095], ["Zr", 0.7207, 0.5405, 0.6365], ["Zr", 0.6031, 0.8228, 0.4614], ["O", 0.4756, 0.9575, 0.6889], ["O", 0.2726, 0.1562, 0.5367], ["O", 0.1143, 0.5264, 0.7964], ["Zr", 0.0195, 0.5823, 0.7425], ["O", 0.6464, 0.8575, 0.5489], ["O", 0.4893, 0.3756, 0.7907], ["O", 0.1633, 0.7711, 0.7168], ["Zr", 0.5445, 0.8408, 0.7523], ["Zr", 0.1984, 0.961, 0.3879], ["O", 0.3239, 0.6264, 0.6169], ["O", 0.0427, 0.5278, 0.6544], ["O", 0.4142, 0.6856, 0.5023], ["Zr", 0.6932, 0.4133, 0.7978], ["Zr", 0.3031, 0.1976, 0.7643], ["O", 0.5092, 0.9408, 0.8124], ["Zr", 0.3721, 0.5053, 0.45], ["Zr", 0.5158, 0.6695, 0.5872], ["Zr", 0.8554, 0.3329, 0.6413], ["O", 0.7161, 0.6982, 0.593], ["Zr", 0.4822, 0.5064, 0.7324], ["Zr", 0.1936, 0.4588, 0.5722], ["O", 0.9571, 0.7623, 0.5381], ["O", 0.0129, 0.966, 0.624], ["O", 0.3119, 0.9468, 0.463], ["Zr", 0.3518, 0.0237, 0.5451], ["Zr", 0.7927, 0.1824, 0.7619], ["O", 0.9689, 0.4886, 0.3759], ["O", 0.0731, 0.9631, 0.4477], ["O", 0.2953, 0.0469, 0.7128], ["O", 0.0051, 0.1009, 0.533], ["H", 0.9566, 0.2522, 0.2091], ["H", 0.6064, 0.7283, 0.24], ["H", 0.1383, 0.7243, 0.2725], ["H", 0.0213, 0.8235, 0.3056], ["H", 0.3583, 0.4184, 0.8784], ["H", 0.6225, 0.5328, 0.8822], ["H", 0.7923, 0.2115, 0.876], ["H", 0.1888, 0.1479, 0.866]]}, "definitions": "The barrier for holes is the channel's valence edge less the insulator's, and that for electrons is the insulator's conduction edge less the channel's. By our own rule, the glass's valence edge passes over one filled level for every 20 anions, which in oxides usually puts it 0.2 to 0.7 eV under the highest, and with nitrogen can put it further. Its conduction edge passes over up to as many empty levels that are spread over fewer than ten atoms.", "run_times": ["r²SCAN and HSE06 on the channel in our DFT code, 2 runs (3 to 12 atoms): 24 to 45 s each on 16 vCPUs (AMD EPYC, Intel Xeon).", "melt, quench and vibrations of the glass with PET-MAD, 6 runs (99 atoms): 888 to 1,535 s each on 4 vCPUs (AMD EPYC, Intel Xeon).", "r²SCAN relaxation of the glass in our DFT code, 6 runs (99 atoms): 70 to 394 s each on 16 vCPUs (AMD EPYC, Intel Xeon).", "levels of the glass in our DFT code, once with HSE06 and twice with dielectric-dependent PBE0, 6 runs (99 atoms): 195 to 486 s each on 16 vCPUs (AMD EPYC, Intel Xeon).", "melt and quench of the film with PET-MAD, 16 runs (129 atoms): 1,413 to 2,103 s each on 4 vCPUs (AMD EPYC).", "relaxation of the sheet on the film with PET-MAD and D3, 16 runs (165 atoms): 220 to 717 s each on 4 vCPUs (AMD EPYC, Intel Xeon).", "r²SCAN+rVV10 relaxation of the stack in our DFT code, 16 runs (165 atoms): 67 to 213 s each on 16 vCPUs (AMD EPYC, Intel Xeon)."]}